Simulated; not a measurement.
{"formula": "Cs2AgHg2Br8", "space_group": "C2/m", "property": "plasma frequency and Fermi velocity", "method": {"name": "r²SCAN+rVV10", "program": "The DFT code and BoltzTraP2 26.3.1", "known_error": "In our tests on 28 metals, its plasma frequencies missed the measured ones by 13% in the median and were mostly too high, most of all in the magnets Fe and FeSn, at 1.7 and 2.6 times the measured."}, "notes": ["BoltzTraP2 interpolated the bands from 371 irreducible k-points. The sums over the Fermi surface are at 300 K, without spin–orbit coupling. The plasma frequency is Drude's, unscreened. All electrons are taken to have one mean free path λ, which isn't calculated. Correlations that make electrons heavier are left out.", "The remaining notes are on the crystal's structure and ground state.", "By the formula's charges, there are holes on its Ag, its Hg or its anions, which r²SCAN+rVV10 may spread too far. So the real crystal may have moments or a gap, as most other salts with such holes do in our calculations."], "caution": "Some of these results are doubtful; see the notes after them.", "values": {"plasma_frequency_eV": 1.16, "rms_fermi_velocity_1e5_m_per_s": 3.2, "resistivity_times_mean_free_path_1e-16_ohm_m2": 117, "lowest_plasma_frequency_eV": 0.03, "highest_plasma_frequency_eV": 2.01, "resistivity_times_mean_free_path_along_best_axis_1e-16_ohm_m2": 38.9, "resistivity_times_mean_free_path_along_worst_axis_1e-16_ohm_m2": null}, "structure": {"cell": {"a": 12.418, "b": 7.184, "c": 10.275, "beta": 109.13}, "sites": [["Cs", "4i", 0.4006, 0, 0.1789], ["Ag", "2a", 0, 0, 0], ["Hg", "4i", 0.1355, 0, 0.3885], ["Br", "4i", 0.0758, 0, 0.6988], ["Br", "4i", 0.3437, 0, 0.5071], ["Br", "8j", 0.1407, 0.251, 0.1406]], "relaxed_in": "r²SCAN+rVV10", "starting_structure": "a calculated one, made by putting other elements into a structure from the Materials Project or the Crystallography Open Database and relaxing it with the learned potential PET-OMat"}, "ground_state": {"method": "r²SCAN+rVV10", "program": "dft", "energy_above_hull_meV_per_atom": 20, "magnetic_order": "none"}, "notes_on_the_results": {"notes": ["The plasma frequency is 2.01 eV along b, 0.09 at 19° from [101] and 0.03 at 8° from [10−1], with a root mean square of 1.16. On their own k-mesh, these sums have 0.17 states per eV and atom at the Fermi level.", "The resistivity times λ is 38.9 × 10⁻¹⁶ Ω m² along b, 22000 at 19° from [101] and over 100000 at 8° from [10−1], with a harmonic mean of 117. A product of over 999 isn't given as a value, since it is only rough, and the k-mesh's noise can make it far too low.", "A plasma frequency under 0.2 eV may be mostly the k-mesh's noise.", "Its free electrons move almost only along one direction. Such a metal often opens a gap by a Peierls distortion, which needs a larger cell or less symmetry than the relaxation allows.", "The remaining notes are on the crystal's structure and ground state.", "The ground state's Fermi level lies about 0.3 eV above a gap of about 0.7 eV, with 1 electron between them for every 13 atoms, and about 0.3 eV below a gap of about 1.3 eV, with 1 hole between them for every 13 atoms."]}, "run_times": {"this_property": ["r²SCAN+rVV10 single point with band energies, 5 runs (13 atoms, 120 k-points): from 21 s (bands at 57 k-points) to 63 s (bands at 320 k-points) on 16 vCPUs, summing to 3.0 min.", "BoltzTraP2, band interpolation and Boltzmann transport, 3 runs (13 atoms, 1 band): from 2 s (140 irreducible k-points) to 3 s (57 irreducible k-points) on 4 vCPUs (AMD EPYC), summing to 7 s.", "Together these used 49 vCPU-minutes."]}}